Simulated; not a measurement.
{"property": "capture of carriers at a defect's level", "host": "α-Al₂O₃", "formula": "Al2O3", "space_group": "R-3c", "defect": "C on a site of Al next to N on a site of O", "symbol": "C_Al–N_O", "level": "(-1/-2)", "method": "Every value is calculated by DFT, and not measured, in our plane-wave PAW DFT code. Each is under its method's name: the screened hybrid HSE06; DD-r²SCAN, which is r²SCAN with a share of 1/ε∞ = 0.322 of unscreened exact exchange; the middle-range hybrid HISS; or plain r²SCAN, whose gap is too narrow. The cell has 190 sites, on r²SCAN's lattice, with one mean-value k-point and smooth cutoffs centred on 510 eV (HSE06 and HISS) and 540 eV (DD-r²SCAN and r²SCAN). Each charge's start came from a search of many sites, shapes and spins in r²SCAN and HSE06, on an earlier build. HSE06 relaxed those starts. To find two states that a downhill path joins, one charge's structure is then given the other charge and relaxed. Each method relaxed both states at those spins, and followed each along the line through the minima, with closed shells kept unpolarised. Lower electronic states were searched for at both minima's structures, and not at the other points. The points take a looser SCF tolerance than the default, which moved a test's energy by under 0.2 meV. Where the carrier leaves its orbital on the defect, the difference of the two curves is extended as a straight line. Levels have Kumagai and Oba's correction (Phys. Rev. B 89, 195205), and count from that method's own band edges. The ions beyond the cell are added, as a second vibration that a point charge displaces, to the relaxation energies, Huang–Rhys factors, light, barriers and cross-sections. Cross-sections follow Alkauskas, Yan and Van de Walle (Phys. Rev. B 90, 075202), on each method's anharmonic curves. All take HSE06's electron–phonon coupling with the bands within 26 meV of the edge, uncorrected for the cell's charge, and a point charge's Sommerfeld factor at HSE06's harmonic mean mass. That analysis is by our own code. There is no spin–orbit coupling, dispersion term, vibrational entropy or narrowing of the gap by vibrations.", "lab_check": {"result": "This kind missed most of the marks that were set before it was compared with measurements. Only its levels passed. The figures are HSE06's, mostly for Si, Ge and GaN, and no gate oxide or silicon nitride was checked.", "levels": "Passed in HSE06 and DD-r²SCAN, and missed in the other two. 55 of 57 were found, and missed by 0.13 eV on average (10% of the gap), and by up to 0.67. DD-r²SCAN's missed by 0.13, HISS's by 0.18 and r²SCAN's by 0.28. Differences within a host missed by 0.14 eV, which is 90% of their mean size, though those over 0.2 eV had the right sign in 93% of pairs. The only three in oxides (Ga₂O₃ and ZnO) were all about 0.4 eV too shallow (34 to 71% of their depth). HSE06's gaps of GaN and AlN are 8% too narrow, and the other hybrids' 5 to 16% too wide. Oxides' gaps may be further off.", "relaxation_energies": "Missed. 20 were too large by 0.17 eV on average (53% of the measured mean), as an offset and not a factor, and the other hybrids' were larger still. In GaN about 0.07 eV of that comes from how the measured ones are defined. Changes within a host were good to 28%, and those over 0.1 eV had the right sign in 96% of pairs. Ten phonon energies were 37% too low, largely as they leave out the ions beyond the cell.", "light": "Missed. All 16 energies were too low, by 0.45 eV on average (17%; DD-r²SCAN's missed by 12% and HISS's by 11%) and by up to 1.3 in ZnO, though changes over 0.2 eV within a host all had the right sign. Ten widths in GaN were within 11% on average, but their order was unreliable.", "cross_sections": "Missed badly. 30 of 44 got a value. The 16 that release under three times their relaxation energy were off by a median factor of 10, and by up to 10⁵. The other 14 were off by a median factor of about 6,000, and by up to 10¹⁰ or more, nearly all too low, as were all 7 at attractive centres.", "barriers": "Missed. The cross-sections' own had a value for only 11, which missed by 0.02 eV on average, or as much as their size. Of the 16 classical barriers on the curves, 8 were under 0.1 eV, and the rest were 0.12 to 2.3 eV. So a high barrier or a small cross-section here doesn't show that the real capture is slow."}, "known_error": "A random sample, of 69 levels of 25 defects, was repeated in HSE06 in a cell about twice as large, at one k-point. In gaps over 2 eV the levels moved by 0.3% of the gap on average, the relaxation energies by 1.5% of their mean and the barriers by 5% of theirs. In narrower gaps those were 1.3%, 7% and 27%, the last mostly in a few cases. Cross-sections typically moved under twofold, but at worst by over 10⁵ (in Ge). By the later, fuller set of those repeats, about one in nine distances between the minima, and one in seven Huang–Rhys factors, moved by 10% or more. Searching 26 crossings in all coordinates changed their barriers by about 20% of their mean, and lowered 5 by over 0.1 eV. In a small cell, VASP's HSE06 repeated 172 sums of the two relaxation energies to 0.3% of their mean in the wider gaps, and to 0.5% in the narrower. In one more it ended in another electronic state, and was 55% higher. A barrier that rests on an extended curve is rough. Searching 61 defects again, with three times the random moves, found a lower state at 7 of their 183 stable charges (4%).", "definitions": "Q is the mass-weighted distance along the straight line from the higher charge's minimum (x = 0) to the lower's (x = 1). A charge's relaxation energy is its energy at the other's structure above its own minimum. Its phonon energy is from the cell's curvature along Q about that minimum, and its Huang–Rhys factor counts the phonons in its relaxation. A barrier on the curves is the least classical energy at which the two states meet, with the carrier at its band's edge. Tunnelling or a crossing off the line can make a real activation energy far lower, and a repulsive centre's field adds to it. Marcus's is (released − λ)²/4λ, for the mean relaxation energy λ, where the two are within twofold. A capture is inverted if it releases more than the final charge's relaxation energy. Light's energies are vertical ones, between the level and that band's edge. They're given where they lie in the gap and both charges keep the carrier on the defect, and don't show that it glows. A width is at half height, for a Gaussian. It takes one vibration along the line for all those in the cell, and so is narrower than they would give wherever soft and stiff ones both take part. A cross-section is for direct capture by many phonons alone, into one final structure, and is the coefficient over √(3kT/m), with the density-of-states mass. It leaves out capture through excited or hydrogen-like states, other vibrations, Auger capture and light, so a real one can be far larger. The carrier is taken to be in its band, though many oxides trap holes by themselves. A host's atom between the sites, with an empty site beside it, has sometimes just swung aside by about 1 Å, with its bonds whole. A small v is a vacancy.", "notes_with_values_in_HSE06_unless_they_name_another_method": ["Some of these results are doubtful; see the notes after them."], "band_gap_eV": {"HSE06": 8.11, "DD-r²SCAN": 10.15, "HISS": 9.45, "r²SCAN": 7.15}, "level_above_valence_band_eV": {"HSE06": 4.86, "DD-r²SCAN": 5.85, "HISS": 5.46, "r²SCAN": 4.08}, "distance_between_the_minima_u½Å": {"HSE06": 3.25, "DD-r²SCAN": 3.37, "HISS": 3.37, "r²SCAN": 3.14}, "longest_move_of_an_atom_Å": {"HSE06": 0.47, "DD-r²SCAN": 0.49, "HISS": 0.49, "r²SCAN": 0.45}, "part_of_each_relaxation_energy_from_ions_beyond_the_cell_eV": 0.39, "states": [{"charge": -1, "net_spin_μB": 1, "structure_in_HSE06": "One C lies 0.67 Å from a 6-fold site of Al, with 1 N at 1.27 Å and 1 O at 1.36 Å. One N lies on a 4-fold site of O, with 1 C at 1.27 Å, 3 Al at 1.91 to 2.13 Å and 1 O at 2.39 Å. Those two atoms are 1.27 Å apart.", "relaxation_energy_eV": {"HSE06": 2.23, "DD-r²SCAN": 2.49, "HISS": 2.6, "r²SCAN": 1.9}, "phonon_energy_meV": {"HSE06": 101, "DD-r²SCAN": 105, "HISS": 109, "r²SCAN": 91}, "Huang_Rhys_factor": {"HSE06": 22.0, "DD-r²SCAN": 24.0, "HISS": 24.0, "r²SCAN": 20.0}}, {"charge": -2, "net_spin_μB": 0, "structure_in_HSE06": "One C lies 0.67 Å from a 6-fold site of Al, with 1 N at 1.21 Å, 6 O at 2.26 to 2.90 Å and 4 Al at 2.47 to 2.89 Å. One N lies on a 4-fold site of O, with 1 C at 1.21 Å and 3 Al at 1.92 to 2.11 Å. Those two atoms are 1.21 Å apart.", "relaxation_energy_eV": {"HSE06": 2.98, "DD-r²SCAN": 3.28, "HISS": 3.19, "r²SCAN": 2.98}, "phonon_energy_meV": {"HSE06": 55, "DD-r²SCAN": 57, "HISS": 57, "r²SCAN": 55}, "Huang_Rhys_factor": {"HSE06": 50.0, "DD-r²SCAN": 54.0, "HISS": 53.0, "r²SCAN": 51.0}}], "electron_capture": {"reaction": "C_Al–N_O(-1) + e⁻ → C_Al–N_O(-2)", "centre": "repulsive", "energy_released_eV": {"HSE06": 3.25, "DD-r²SCAN": 4.29, "HISS": 3.98, "r²SCAN": 3.07}, "barrier_on_the_curves_eV": {"HSE06": 0.02, "r²SCAN": 0.0}, "Marcus's_barrier_eV": {"HSE06": 0.04, "DD-r²SCAN": 0.17, "HISS": 0.1, "r²SCAN": 0.04}, "emitted_light_eV": {"HSE06": 0.27, "DD-r²SCAN": 1.02, "HISS": 0.79, "r²SCAN": 0.09}, "its_width_at_0_K_eV": {"DD-r²SCAN": 0.68}, "absorbed_light_that_frees_the_carrier_eV": {"HSE06": 5.48, "DD-r²SCAN": 6.79, "HISS": 6.59, "r²SCAN": 4.97}, "direct_multiphonon_cross_section_at_300_K_cm²": {"HSE06": 4.9e-17, "DD-r²SCAN": 8e-19, "HISS": 4.2e-18, "r²SCAN": 6.8e-17}, "its_range_among_the_hybrids_in_decades": 1.8, "in_HSE06": {"coupling_eV_per_u½Å": 0.026, "coupling_taken_at": "C_Al–N_O(-2)", "Sommerfeld_factor_at_300_K": 0.011, "coefficient_at_300_K_cm³_per_s": 9.3e-10, "cross_section_cm²": {"150 K": 1.3e-17, "450 K": 8.6e-17}, "its_activation_energy_near_300_K_eV": 0.04}}, "hole_capture": {"reaction": "C_Al–N_O(-2) + h⁺ → C_Al–N_O(-1)", "centre": "attractive", "energy_released_eV": {"HSE06": 4.86, "DD-r²SCAN": 5.85, "HISS": 5.46, "r²SCAN": 4.08}, "barrier_on_the_curves_eV": {"HSE06": "not found, as the level stops moving", "DD-r²SCAN": "not found, as the level stops moving", "HISS": "not found, as the level stops moving", "r²SCAN": "not found, as the level stops moving"}, "Marcus's_barrier_eV": {"HSE06": 0.49, "DD-r²SCAN": 0.76, "HISS": 0.57, "r²SCAN": 0.27}, "emitted_light_eV": {"HSE06": 2.64, "DD-r²SCAN": 3.36, "HISS": 2.86, "r²SCAN": 2.18}, "its_width_at_0_K_eV": {"HSE06": 0.6, "DD-r²SCAN": 0.62, "HISS": 0.62, "r²SCAN": 0.59}, "absorbed_light_that_frees_the_carrier_eV": {"HSE06": 7.84, "DD-r²SCAN": 9.13, "HISS": 8.66, "r²SCAN": 7.06}, "no_cross_section": "The curves give none."}, "agreement_between_methods": {"the_level_lies": {"in the gap's upper half": "HSE06, DD-r²SCAN, HISS and r²SCAN"}, "the_electron's_capture_is": {"inverted": "HSE06, DD-r²SCAN, HISS and r²SCAN"}, "the_hole's_capture_is": {"inverted": "HSE06, DD-r²SCAN, HISS and r²SCAN"}, "range_of_λ_among_the_hybrids_as_percent_of_its_mean": 11}, "atoms_in_HSE06": {"orbital_that_takes_the_carrier": "By Löwdin's projections at x = 0.5 and one k-point, which can make like atoms differ, it has 56% on C1 (mostly s), 16% on O1 (mostly p) and 9% on O2 (mostly p), and 1% on the half of the atoms that is furthest from the defect.", "bonds_and_near_distances_that_change_most_Å_from_-1_to_-2": ["O1–C1 1.360 → 2.259", "Al4–O1 2.122 → 1.839", "Al6–O1 2.035 → 1.759", "O1–Al5 2.044 → 1.812", "Al3–N1 2.131 → 2.012", "O5–Al4 2.014 → 2.128"], "columns": "atom | place at x = 0, in Å from the defect's middle | move to x = 1, in Å | moments at x = 0 and 1, in μB | Bader charges likewise", "nearest_atoms": ["C1 | 0.20 -0.59 -0.15 | 0.08 0.41 -0.19 | 0.57 0.00 | 1.47 1.05", "N1 | -0.20 0.59 0.15 | -0.02 0.21 0.03 | 0.08 0.00 | -1.86 -2.05", "O1 | -0.33 -1.80 0.19 | -0.21 -0.42 0.01 | 0.10 0.00 | -1.46 -1.66", "Al1 | -1.90 0.70 1.02 | -0.03 -0.02 0.02 | 0.02 0.00 | 2.57 2.58", "Al2 | 0.59 1.96 -1.23 | 0.02 0.11 -0.06 | 0.01 0.00 | 2.58 2.58", "Al3 | 0.57 2.08 1.47 | -0.01 0.04 0.01 | 0.00 0.00 | 2.58 2.58", "O2 | 2.35 -0.80 0.19 | 0.10 0.01 0.00 | 0.08 0.00 | -1.62 -1.67", "O3 | -1.03 -0.70 -2.18 | -0.01 0.01 -0.03 | 0.02 0.00 | -1.69 -1.68", "O4 | 1.33 0.68 -2.19 | 0.00 0.07 -0.04 | 0.01 0.00 | -1.70 -1.69", "Al4 | -1.85 -1.98 -1.28 | 0.13 0.00 0.08 | 0.01 0.00 | 2.59 2.59", "Al5 | -1.89 -2.02 1.49 | 0.04 -0.09 -0.05 | 0.01 0.00 | 2.58 2.58", "Al6 | 0.61 -3.40 1.01 | -0.06 0.02 -0.07 | 0.00 0.00 | 2.59 2.59", "O5 | -2.51 -3.25 0.13 | -0.14 -0.10 0.01 | 0.00 0.00 | -1.72 -1.72"]}, "curves_in_HSE06": {"columns": "x | Q in u½Å | the cell's energy in eV above its own minimum, of C_Al–N_O(-1) | of C_Al–N_O(-2). Brackets mark a point that the curve leaves out, as one charge's electrons are changing their state there or before it, and a dash one that wasn't obtained.", "points": ["-0.33 | -1.07 | 2.662 | 6.522", "-0.27 | -0.88 | 1.553 | 5.219", "-0.19 | -0.60 | 0.577 | 3.923", "0.00 | 0.00 | 0.000 | 2.585", "0.25 | 0.81 | 0.359 | 1.744", "0.50 | 1.62 | 0.835 | 0.903", "0.75 | 2.44 | 1.284 | 0.240", "1.00 | 3.25 | 1.833 | 0.000", "1.19 | 3.87 | 2.366 | 0.145", "1.39 | 4.52 | 3.052 | 0.599", "1.60 | 5.20 | 3.959 | 1.397", "1.82 | 5.91 | 5.173 | 2.596"]}, "host_crystal": {"primitive_cell_Å": ["-4.7596 0.0000 0.0000", "2.3798 -4.1219 0.0000", "-2.3798 1.3740 4.3321"], "supercell_matrix": [[-2, -3, -1], [0, 2, -1], [3, 0, -1]], "nearest_image_Å": 12.7, "means_over_directions_in_r²SCAN": {"optical_permittivity": 3.1, "static_permittivity": 10.1, "mean_longitudinal_optical_phonon_meV": 108}, "masses_of_one_band_and_valley_in_HSE06": {"electron": {"density_of_states": 0.38, "harmonic_mean": 0.38}, "hole": {"density_of_states": 2.1, "harmonic_mean": 0.9}}}, "notes_on_the_results": {"notes_with_values_in_HSE06_unless_they_name_another_method": ["This C_Al–N_O(-1) lies 0.13 eV above the lowest that was found at that charge, and so is metastable. The level between the two charges' lowest states is at 4.99 eV from the valence band's edge.", "C_Al–N_O(-1) is never the lowest charge (a negative U), by at least 0.40 eV: 0 and -2 are equal at 5.40 eV from the valence band's edge.", "At the other charge's structure C_Al–N_O(-2) has a lower electronic state than the one whose values are given: by 0.12 eV in DD-r²SCAN (net spin 0 μB), 0.06 eV in HISS (net spin 0 μB) and 0.06 eV in r²SCAN (net spin 0 μB).", "In HSE06, DD-r²SCAN, HISS and r²SCAN the level stops moving along the line before it reaches the valence band. An excited state, which an extended curve may follow, or other motions could still take it there, so this doesn't show that holes are captured slowly."]}, "run_times": ["HSE06 relaxation and search for lower electronic states in our DFT code, 4 runs (190 atoms): 20 to 32 s each on one H100.", "HSE06 in our DFT code: both charges' relaxations, the points of both curves, and the searches for lower electronic states (190 atoms): 141 s on one H100.", "HSE06 relaxation of the perfect supercell, and band edges in the primitive cell, in our DFT code (190 atoms): 22 s on one H200.", "HSE06 electron–phonon couplings with the band edges in our DFT code (190 atoms): 105 s on one H100.", "DD-r²SCAN in our DFT code: both charges' relaxations, the points of both curves, and the searches for lower electronic states (190 atoms): 218 s on one H100.", "DD-r²SCAN relaxation of the perfect supercell, and band edges in the primitive cell, in our DFT code (190 atoms): 14 s on one H200.", "HISS in our DFT code: both charges' relaxations, the points of both curves, and the searches for lower electronic states (190 atoms): 239 s on one H100.", "HISS relaxation of the perfect supercell, and band edges in the primitive cell, in our DFT code (190 atoms): 28 s on one H200.", "r²SCAN in our DFT code: both charges' relaxations, the points of both curves, and the searches for lower electronic states (190 atoms): 654 s on 32 vCPUs (Intel Xeon 6975P-C).", "r²SCAN relaxation of the perfect supercell, and band edges in the primitive cell, in our DFT code (190 atoms): 12 s on 32 vCPUs (AMD EPYC)."]}